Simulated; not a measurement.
{"formula": "SrTa2O6", "space_group": "Pnma", "property": "relaxed structure and ground state", "method": {"name": "PBEsol", "program": "dft", "in_general": "The crystal is relaxed with density functional theory in a plane-wave PAW code, using PBEsol, a GGA functional, with spin. DFT starts from a learned potential's guess (PET-MAD or PET-OMat) where that lies near the starting structure, and from the starting structure too where the guess goes far. A few collinear magnetic orders are tried wherever a moment survives, and the relaxation keeps the starting symmetry unless such an order lowers it. All this is at 0 K, for perfectly ordered crystals, without zero-point energy, spin–orbit coupling, a Hubbard U or long-range dispersion forces."}, "structure": {"cell": {"a": 11.035, "b": 7.62, "c": 5.586}, "sites": [["Sr", "4c", 0.0407, 0.25, 0.0398], ["Ta", "8d", 0.142, 0.5044, 0.5367], ["O", "4c", 0.1459, 0.25, 0.4672], ["O", "4c", 0.3712, 0.25, 0.1421], ["O", "8d", 0.0239, 0.5347, 0.28], ["O", "8d", 0.2136, 0.0508, 0.86]], "relaxed_in": "PBEsol", "starting_structure": "a measured one from the Crystallography Open Database", "before_relaxation": {"space_group": "Pnma", "cell": {"a": 11.013, "b": 7.632, "c": 5.621}, "sites": [["Sr", "4c", 0.0387, 0.25, 0.0377], ["Ta", "8d", 0.1426, 0.5042, 0.5362], ["O", "4c", 0.143, 0.25, 0.469], ["O", "4c", 0.371, 0.25, 0.141], ["O", "8d", 0.025, 0.533, 0.28], ["O", "8d", 0.215, 0.049, 0.859]]}}, "values": {"volume_Å3_per_atom": 13.05, "density_g_per_cm3": 7.71, "formation_energy_eV_per_atom": -3.09, "band_gap_eV": 3.36, "least_direct_gap_eV": 3.36, "magnetic_order": "none"}, "measured": ["Measured at an unlisted temperature: a = 11.013 Å, b = 7.632 Å and c = 5.621 Å (Zhurnal Neorganicheskoi Khimii 38, 1071, 1993; COD 1534928). The relaxed volume is 0.6% smaller. In the measured cell, the relaxed fractional coordinates put every atom within 0.04 Å of its measured place."], "notes_on_the_results": {"notes": ["Relaxed SrTa₂O₆: space group Pnma, 36 atoms in the primitive cell, 13.05 Å³ per atom, 7.71 g/cm³", "Neighbours: Sr has 8 O at 2.53 to 2.65 Å [1 more O at 3.40 Å]. Ta has 6 O at 1.91 to 2.12 Å [TaO₆ octahedron, uneven bonds, angles 78 to 100°]. O1 has 2 Ta at 1.98 Å (157° apart) and 1 Sr at 2.65 Å. O2 has 2 Ta at 1.97 Å (144° apart) and 1 Sr at 2.58 Å. O3 has 2 Ta at 1.95 and 2.12 Å (102° apart) and 2 Sr at 2.53 and 2.56 Å. O4 has 2 Ta at 1.91 and 2.02 Å (139° apart) and 1 Sr at 2.64 Å. The shortest Ta–Ta distance is 3.16 Å, Sr–Ta 3.57 Å and Sr–Sr 3.94 Å.", "Formation energy: −3.090 eV per atom, from fcc Sr (space group Fm-3m), bcc Ta (space group Im-3m) and O₂ molecules.", "Magnetism: no moments survive from a start with parallel spins.", "Band gap (PBEsol): 3.36 eV, direct, at Γ."]}, "run_times": {"this_calculation": ["The learned potential PET-MAD, first guess at the structure, which DFT may not use (36 atoms): 10 s on 4 vCPUs (AMD EPYC).", "PBEsol single point, 2 runs (36 atoms): 38 s (90 k-points) and 46 s (24 k-points, spin-polarised) on 4 vCPUs (AMD EPYC).", "PBEsol relaxation (36 atoms, 24 k-points, 6 steps): 7 s on 16 vCPUs (AMD EPYC).", "PBEsol single point with band energies (36 atoms, 24 k-points, bands at 58 k-points): 12 s on 16 vCPUs (AMD EPYC).", "PBEsol single point with band energies (36 atoms, 24 k-points, bands at 4 k-points): 22 s on 4 vCPUs (AMD EPYC).", "Together these used 13 vCPU-minutes."]}}